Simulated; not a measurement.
{"subject": "A step of wet etching: the Si–H bond of Si(SiH₃)₃–H, attacked in water by H₂O₂, as an oxidant, with 4 further water molecules", "context": "The cluster is a free molecule that stands for one site of silicon, with no lattice to hold it. The etchant is met in peroxide baths. Clusters and etchants are crossed systematically, so this needn't be a workable etch, and one step's rate isn't a film's etch rate.", "cluster_smiles": "[SiH3][Si:1]([SiH3])([SiH3])[H:2]", "etchant_smiles": "[OH:3][OH:4]", "numbered_atoms": "1 is the centre, 2 leaves it, and 3 or an atom like it attacks, and parts from 4. Protons on N, O, S and halogens are free to move, so the names are of the starting forms.", "total_charge": 0, "method": {"search": "A learned potential (OrbMol-v2), with a correction for the solvent that we fitted to DFT, searched at random for the complexes, intermediates and saddles, with protons passing directly or by way of the other molecules. It kept only paths on which the named etchant breaks the named bond, though a water may bind the centre too, and which leave the cluster's other bonds whole. So an attack by another of the molecules, on another bond or on a capping group may be faster. Most of that search ran on a quicker network that we taught to copy the potential, which then refined the lowest. A further search sought only a 1,2-shift, in which the oxidant's O binds one end of the bond, and the other end moves on to it as the oxidant splits. All structures are closed shells, so no path by way of radicals, or of the solid's own electrons and holes, was searched.", "structures_and_vibrations": "B3LYP-D4 in PySCF, in a C-PCM continuum of water with SMD's radii (but at least 2 Å for metals), then converged the lowest candidates, followed each saddle downhill to both its ends by relaxations in short steps, and gave the vibrations, by differences of its forces. Its basis is def2-SVP on H to F, and def2-TZVP on heavier atoms without the main groups' f functions, with diffuse functions on N, chalcogens and halogens. Every structure, vibration and energy here is from DFT or beyond. ", "energies": "Final energies are single points by PySCF, in the def2-TZVPD basis with density fitting, in SMD's continuum of water at 25 °C, with SMD18's radii for Br and I and at least 2 Å for each metal. Elements past Kr have def2's scalar-relativistic core potentials, and there is no other relativity, no spin–orbit coupling and no counterpoise correction. The second continuum is C-PCM, with 1.2 times the van der Waals radii (1.32 Å for H, and at least 2.4 Å for metals) and no surface tensions. The values in a vacuum are on the same structures. There most ions with two or more negative charges don't bind their last electrons, which only the basis holds in. CCSD(T) is a composite estimate of its basis limit in a vacuum, with ωB97M-V's solvation energy added: Hartree–Fock in quadruple zeta, MP2's correlation extrapolated from triple and quadruple zeta (both by PySCF), and Psi4's DLPNO-CCSD(T) less its local MP2 in triple zeta, with its normal cut-offs, but for a tight one on pairs and looser ones on triples. The bases are jun-cc-pV(n+d)Z for H, B to F and Al to Cl, cc-pwCVnZ for the d block, and aug-cc-pwCVnZ less its highest diffuse shell for the heavier p block, with core potentials from Cu on. The d block's outer cores and the heavier p block's d shells are correlated, and other cores are frozen. On 14 small reactions of ours, the local approximation was 0.014 eV (0.6% of their mean size) from canonical CCSD(T) on average, and at most 0.04 eV (3%), and bound every complex a little too weakly.", "charges_and_bond_orders": "Charges, Wiberg's bond orders (both in intrinsic atomic orbitals) and frontier levels are ωB97M-V's in SMD. Atoms are numbered by their lines in that point's own structure, and angles are in degrees.", "free_energies": "A free energy adds to each method's energy the zero-point and thermal terms of a rigid rotor and harmonic oscillator, with Grimme's free-rotor entropy for soft modes, at 1 mol/L. Each state is the lowest arrangement that was found for it, with no symmetry number or entropy of conformers, so values are for one bond. Changes of conformer and of hydrogen bonds, the moves of protons away from an intermediate's centre or within the reactants' and products' complexes, and a metal's uptake of water are all taken to be fast.", "barriers_and_rates": "The barrier is the largest rise in free energy along the path, from the separate reactants, their complex, or any intermediate that is reached before that rise's top. B3LYP-D4, with estimated thermal terms, judges which minima off the path are so reached. But where such a minimum seemed deep enough to raise the barrier, and its way in lay within about 30 kJ/mol of that top, ωB97M-V at 25 °C settles it for all methods. Every method's barrier is along the path that is lowest by ωB97M-V, which needn't be its own lowest. Rates are Eyring's, with no tunnelling or recrossing. The continuum is that of pure water at 25 °C at every temperature, which is a rough stand-in for a hot or concentrated bath, and its own entropy is counted in the energy. Bringing molecules together costs a gas's entropy here, so a barrier from the separate reactants probably grows too fast with temperature, by roughly 15 kJ/mol in 100 K, and these rates give no reliable activation energy."}, "known_errors": "These calculations missed their check against measurements, in every method. On 31 measured rates of molecules in water, ωB97M-V's barriers are 13 kJ/mol (17%) off on average, which is over a hundredfold in rate. It orders 49 of 53 clearly different pairs of molecules' rates rightly, but its differences are about as far off as the measured ones are large. Against 19 etch rates of Si, Ge and their compounds, each taken as one site's barrier, it's 27 kJ/mol (30%) off, and orders only 16 of 21 clear pairs rightly, so it doesn't predict selectivities. Its 22 activation energies are 30 kJ/mol (51%) too low on average. No molecule tested an oxidation, fluoride's attack on Si, or any bond of Si or Ge but Si–O, and nothing tested HfO₂, ZrO₂, a low-k film or any III–V compound but AlN. For Si–Si and Si–H bonds, ωB97M-V's barriers are 4 kJ/mol (5%) off on average against five etch rates of silicon, in baths with no oxidant. In our oxidations by peroxides, ωB97M-V is on average 14 kJ/mol (about 12% of the barrier) above CCSD(T) at 100 highest saddles whose O–O is over 1.7 Å, by up to 49, but on average level with it at 292 shorter ones. So a barrier with a long O–O is probably too high, and its choice between two mechanisms with unlike O–O lengths is unreliable. The products' complex is the lowest oxidised form that was found, which may lie further steps beyond the last saddle. In our own tests, three new searches in place of the one, with an earlier and less thorough way of following them up, moved 102 barriers by 4 kJ/mol (6%) on average, 13 of them by over 10, and by at most 26. Converging and vibrating the structures again in a triple-zeta basis on every atom moved 21 smaller cases' barriers by 1.2 kJ/mol (1.4%) on average, and by at most 4. The forces leave out the grid's response. Adding it, on a finer grid, moved 34 structures' free energies by 0.3 kJ/mol on average (0.4% of a typical barrier), and by at most 3.", "separate_reactants": {"about": "The zero of every level is the cluster alone at 1 mol/L, and the etchant together with its waters at 1 mol/L, each in the continuum.", "cluster": {"centre": "Si2", "centre's_charge": -0.0, "centre's_neighbours": [{"atoms": "Si2–H8", "group": "H, which leaves", "length_ang": 1.491, "bond_order": 0.96, "charge": -0.09}, {"atoms": "Si2–Si1", "group": "SiH₃", "length_ang": 2.346, "bond_order": 1.0, "charge": 0.41, "angle_from_the_leaving_atom": 109}, {"atoms": "Si2–Si3", "group": "SiH₃", "length_ang": 2.346, "bond_order": 1.0, "charge": 0.41, "angle_from_the_leaving_atom": 109}, {"atoms": "Si2–Si4", "group": "SiH₃", "length_ang": 2.346, "bond_order": 1.0, "charge": 0.41, "angle_from_the_leaving_atom": 109}], "highest_filled_eV": -9.767, "lowest_empty_eV": 1.078}, "etchant_with_its_waters": {"molecules": "H₂O₂ + 4 H₂O", "highest_filled_eV": -10.653}}, "mechanism": "oxidation in several steps", "lowest_path_found": [{"point": "the reactants' complex", "molecules": "Si₄H₁₀ + H₂O₂ + 4 H₂O", "free_energy_at_25_C_kJ_per_mol": {"ωB97M-V": 29.5, "PBE0-D3(BJ)": 28.0, "r²SCAN-D4": 29.7, "LC-ωPBE-D3(BJ)": 28.6, "ωB97M-V in C-PCM": 38.8}, "energy_without_thermal_terms_by_ωB97M-V_kJ_per_mol": -23.0, "centre": "Si2", "centre's_charge": 0.0, "centre's_neighbours": [{"atoms": "Si2–H5", "group": "H, which leaves", "length_ang": 1.491, "bond_order": 0.96, "charge": -0.09}, {"atoms": "Si2–Si1", "group": "SiH₃", "length_ang": 2.346, "bond_order": 1.0, "charge": 0.4, "angle_from_the_leaving_atom": 109}, {"atoms": "Si2–Si3", "group": "SiH₃", "length_ang": 2.347, "bond_order": 1.0, "charge": 0.41, "angle_from_the_leaving_atom": 109}, {"atoms": "Si2–Si4", "group": "SiH₃", "length_ang": 2.346, "bond_order": 1.0, "charge": 0.41, "angle_from_the_leaving_atom": 109}]}, {"point": "saddle 1", "what": "Between the two ends of its descents, Si2–O7 forms and H22 moves from O6 to O9.", "unstable_mode_per_cm": "380i", "that_mode_mostly_changes": ["O9–H22", "O6–H22"], "free_energy_at_25_C_kJ_per_mol": {"ωB97M-V": 111.8, "PBE0-D3(BJ)": 106.8, "r²SCAN-D4": 96.6, "LC-ωPBE-D3(BJ)": 118.5, "ωB97M-V in C-PCM": 118.3}, "energy_without_thermal_terms_by_ωB97M-V_kJ_per_mol": 66.5, "centre": "Si2", "centre's_charge": 0.29, "centre's_neighbours": [{"atoms": "Si2–H5", "group": "H, which leaves", "length_ang": 1.5, "bond_order": 0.88, "charge": -0.15}, {"atoms": "Si2–Si1", "group": "SiH₃", "length_ang": 2.344, "bond_order": 0.97, "charge": 0.35, "angle_from_the_leaving_atom": 122}, {"atoms": "Si2–Si3", "group": "SiH₃", "length_ang": 2.343, "bond_order": 0.97, "charge": 0.35, "angle_from_the_leaving_atom": 121}, {"atoms": "Si2–Si4", "group": "SiH₃", "length_ang": 2.466, "bond_order": 0.81, "charge": 0.2, "angle_from_the_leaving_atom": 91}, {"atoms": "Si2–O7", "group": "O(O)", "length_ang": 1.988, "bond_order": 0.29, "charge": -0.55, "hydrogen_bonds_accepted": 1, "angle_from_the_leaving_atom": 78}], "other_changing_bonds": [{"atoms": "O6–H22", "length_ang": 1.181, "bond_order": 0.44}, {"atoms": "O9–H22", "length_ang": 1.235, "bond_order": 0.4}]}, {"point": "intermediate 1", "what": "an adduct", "molecules": "Si₄H₁₁O₂⁻ + H₃O⁺ + 3 H₂O", "free_energy_at_25_C_kJ_per_mol": {"ωB97M-V": 106.3, "PBE0-D3(BJ)": 101.7, "r²SCAN-D4": 92.6, "LC-ωPBE-D3(BJ)": 112.2, "ωB97M-V in C-PCM": 114.7}, "energy_without_thermal_terms_by_ωB97M-V_kJ_per_mol": 52.3, "centre": "Si2", "centre's_charge": 0.26, "centre's_neighbours": [{"atoms": "Si2–H5", "group": "H, which leaves", "length_ang": 1.496, "bond_order": 0.9, "charge": -0.15}, {"atoms": "Si2–Si1", "group": "SiH₃", "length_ang": 2.352, "bond_order": 0.95, "charge": 0.35, "angle_from_the_leaving_atom": 123}, {"atoms": "Si2–Si3", "group": "SiH₃", "length_ang": 2.343, "bond_order": 0.97, "charge": 0.36, "angle_from_the_leaving_atom": 118}, {"atoms": "Si2–Si4", "group": "SiH₃", "length_ang": 2.456, "bond_order": 0.82, "charge": 0.21, "angle_from_the_leaving_atom": 92}, {"atoms": "Si2–O6", "group": "O(O)", "length_ang": 2.033, "bond_order": 0.27, "charge": -0.52, "hydrogen_bonds_accepted": 2, "angle_from_the_leaving_atom": 85}]}, {"point": "saddle 2", "what": "Between the two ends of its descents, H5–O7 forms, Si2–H5 breaks and O6–O7 breaks.", "unstable_mode_per_cm": "552i", "that_mode_mostly_changes": ["H5–O7", "O6–O7"], "free_energy_at_25_C_kJ_per_mol": {"ωB97M-V": 145.9, "PBE0-D3(BJ)": 131.2, "r²SCAN-D4": 102.9, "LC-ωPBE-D3(BJ)": 165.7, "ωB97M-V in C-PCM": 148.5}, "energy_without_thermal_terms_by_ωB97M-V_kJ_per_mol": 99.2, "centre": "Si2", "centre's_charge": 0.32, "centre's_neighbours": [{"atoms": "Si2–H5", "group": "H, which leaves", "length_ang": 1.548, "bond_order": 0.7, "charge": -0.1}, {"atoms": "Si2–Si1", "group": "SiH₃", "length_ang": 2.346, "bond_order": 0.96, "charge": 0.36, "angle_from_the_leaving_atom": 122}, {"atoms": "Si2–Si3", "group": "SiH₃", "length_ang": 2.347, "bond_order": 0.96, "charge": 0.34, "angle_from_the_leaving_atom": 122}, {"atoms": "Si2–Si4", "group": "SiH₃", "length_ang": 2.421, "bond_order": 0.85, "charge": 0.27, "angle_from_the_leaving_atom": 90}, {"atoms": "Si2–O7", "group": "O(O)", "length_ang": 1.879, "bond_order": 0.38, "charge": -0.53, "hydrogen_bonds_accepted": 1, "angle_from_the_leaving_atom": 63}], "other_changing_bonds": [{"atoms": "H5–O7", "length_ang": 1.805, "bond_order": 0.16}, {"atoms": "O6–O7", "length_ang": 1.648, "bond_order": 0.75}]}, {"point": "the products' complex", "molecules": "Si₄H₁₀O + 5 H₂O", "free_energy_at_25_C_kJ_per_mol": {"ωB97M-V": -376.8, "PBE0-D3(BJ)": -376.4, "r²SCAN-D4": -375.8, "LC-ωPBE-D3(BJ)": -379.0, "ωB97M-V in C-PCM": -372.2}, "energy_without_thermal_terms_by_ωB97M-V_kJ_per_mol": -434.7, "centre": "Si2", "centre's_charge": 0.5, "centre's_neighbours": [{"atoms": "Si2–H5", "group": "H(O), which leaves", "length_ang": 2.322, "bond_order": 0, "charge": 0.38}, {"atoms": "Si2–Si1", "group": "SiH₃", "length_ang": 2.358, "bond_order": 0.95, "charge": 0.35}, {"atoms": "Si2–Si3", "group": "SiH₃", "length_ang": 2.349, "bond_order": 0.97, "charge": 0.39}, {"atoms": "Si2–Si4", "group": "SiH₃", "length_ang": 2.354, "bond_order": 0.96, "charge": 0.37}, {"atoms": "Si2–O6", "group": "OH", "length_ang": 1.673, "bond_order": 0.75, "charge": -0.89, "hydrogen_bonds_accepted": 1}]}], "barrier": {"at_25_C_kJ_per_mol": {"ωB97M-V": 145.9, "PBE0-D3(BJ)": 131.2, "r²SCAN-D4": 102.9, "LC-ωPBE-D3(BJ)": 165.7, "ωB97M-V in C-PCM": 148.5}, "range_over_the_methods_kJ_per_mol": 62.8, "that_range_as_percent_of_ωB97M-V's_barrier": 43, "by_ωB97M-V_it_runs": "from the separate reactants to saddle 2", "its_parts_by_ωB97M-V_kJ_per_mol": {"energy_in_a_vacuum": 101.9, "the_continuum": -2.7, "zero_point_energy": -4.3, "thermal_enthalpy": 1.1, "minus_T_times_entropy": 49.8}, "the_same_rise_by_the_structures'_B3LYP-D4_kJ_per_mol": 136.1}, "rates": [{"celsius": 25, "barrier_by_ωB97M-V_kJ_per_mol": 145.9, "log10_of_the_rate_per_second_with_1_mol_per_L_of_etchant": {"ωB97M-V": -12.8, "PBE0-D3(BJ)": -10.2, "r²SCAN-D4": -5.2, "LC-ωPBE-D3(BJ)": -16.2, "ωB97M-V in C-PCM": -13.2}, "log10_of_the_dilute_rate_constant_from_the_separate_reactants_by_ωB97M-V_L_per_mol_s": -12.8}, {"celsius": 80, "barrier_by_ωB97M-V_kJ_per_mol": 155.7, "log10_of_the_rate_per_second_with_1_mol_per_L_of_etchant": {"ωB97M-V": -10.2, "PBE0-D3(BJ)": -8.0, "r²SCAN-D4": -3.8, "LC-ωPBE-D3(BJ)": -13.1, "ωB97M-V in C-PCM": -10.5}}], "another_path": {"mechanism": "oxidation in one step", "points": ["the reactants' complex", {"point": "saddle 3", "what": "Between the two ends of its descents, Si2–O7 forms, H5–O7 forms, Si2–H5 breaks and O6–O7 breaks.", "unstable_mode_per_cm": "567i", "that_mode_mostly_changes": ["H5–O7", "O6–O7"], "free_energy_at_25_C_kJ_per_mol": {"ωB97M-V": 146.2, "PBE0-D3(BJ)": 130.9, "r²SCAN-D4": 101.5, "LC-ωPBE-D3(BJ)": 164.6, "ωB97M-V in C-PCM": 151.9}, "energy_without_thermal_terms_by_ωB97M-V_kJ_per_mol": 102.9, "centre": "Si2", "centre's_charge": 0.29, "centre's_neighbours": [{"atoms": "Si2–H5", "group": "H, which leaves", "length_ang": 1.551, "bond_order": 0.7, "charge": -0.1}, {"atoms": "Si2–Si1", "group": "SiH₃", "length_ang": 2.346, "bond_order": 0.96, "charge": 0.36, "angle_from_the_leaving_atom": 121}, {"atoms": "Si2–Si3", "group": "SiH₃", "length_ang": 2.346, "bond_order": 0.96, "charge": 0.36, "angle_from_the_leaving_atom": 121}, {"atoms": "Si2–Si4", "group": "SiH₃", "length_ang": 2.416, "bond_order": 0.86, "charge": 0.28, "angle_from_the_leaving_atom": 90}, {"atoms": "Si2–O7", "group": "O(O)", "length_ang": 1.892, "bond_order": 0.37, "charge": -0.51, "hydrogen_bonds_accepted": 2, "angle_from_the_leaving_atom": 62}], "other_changing_bonds": [{"atoms": "H5–O7", "length_ang": 1.802, "bond_order": 0.16}, {"atoms": "O6–O7", "length_ang": 1.657, "bond_order": 0.74}], "other_imaginary_modes_counted_as_real_per_cm": ["8i"]}, "the products' complex"], "barrier_at_25_C_kJ_per_mol": {"ωB97M-V": 146.2, "PBE0-D3(BJ)": 130.9, "r²SCAN-D4": 101.5, "LC-ωPBE-D3(BJ)": 164.6, "ωB97M-V in C-PCM": 151.9}}, "rival_saddles": [{"between_the_same_states_as": "saddle 3", "point": "saddle 4", "what": "Between the two ends of its descents, Si2–O7 forms, H5–O7 forms, Si2–H5 breaks, O6–O7 breaks, H22 moves from O7 to O9, H26 moves from O9 to O11 and H30 moves from O11 to O6.", "unstable_mode_per_cm": "813i", "that_mode_mostly_changes": ["H5–O7", "Si2–H5"], "free_energy_at_25_C_kJ_per_mol": {"ωB97M-V": 174.4, "PBE0-D3(BJ)": 138.2, "r²SCAN-D4": 97.9, "LC-ωPBE-D3(BJ)": 196.9, "ωB97M-V in C-PCM": 174.7}, "energy_without_thermal_terms_by_ωB97M-V_kJ_per_mol": 137.0, "centre": "Si2", "centre's_charge": 0.04, "centre's_neighbours": [{"atoms": "Si2–H5", "group": "H, which leaves", "length_ang": 1.627, "bond_order": 0.56, "charge": 0.05}, {"atoms": "Si2–Si1", "group": "SiH₃", "length_ang": 2.349, "bond_order": 0.98, "charge": 0.44, "angle_from_the_leaving_atom": 101}, {"atoms": "Si2–Si3", "group": "SiH₃", "length_ang": 2.348, "bond_order": 0.99, "charge": 0.43, "angle_from_the_leaving_atom": 106}, {"atoms": "Si2–Si4", "group": "SiH₃", "length_ang": 2.346, "bond_order": 0.99, "charge": 0.44, "angle_from_the_leaving_atom": 105}, {"atoms": "Si2–O7", "group": "OH(O)", "length_ang": 2.862, "bond_order": 0.14, "charge": -0.47, "hydrogen_bonds_accepted": 0, "angle_from_the_leaving_atom": 10}], "other_changing_bonds": [{"atoms": "H5–O7", "length_ang": 1.29, "bond_order": 0.36}, {"atoms": "O6–O7", "length_ang": 1.811, "bond_order": 0.58}]}], "net_reaction": {"about": "That bond's reaction with the neutral reagent, between separate molecules in the continuum with no explicit water, each at 1 mol/L but for water, which is pure. The path's own products may differ from these, as by taking up water. Against eight measured equilibria, ωB97M-V's net reactions are 28 kJ/mol (109%) too favourable for the four in which HF replaces a borate's OH, and 6 (47%) off on average for the rest.", "smiles": "OO + [SiH3][SiH]([SiH3])[SiH3] >> O + O[Si]([SiH3])([SiH3])[SiH3]", "free_energy_at_25_C_kJ_per_mol": {"ωB97M-V": -391.8, "PBE0-D3(BJ)": -385.7, "r²SCAN-D4": -387.7, "LC-ωPBE-D3(BJ)": -392.3, "CCSD(T)": -401.8, "ωB97M-V in C-PCM": -389.2}, "energy_without_thermal_terms_by_ωB97M-V_kJ_per_mol": -408.0}, "other_saddles_or_held_points": {"about": "These are the structures' own B3LYP-D4 energies, with no thermal terms, above the reactants' complex. None is on the paths above.", "list": [{"between": ["the reactants' complex", "a side reaction's product"], "is_a_saddle": true, "energy_kJ_per_mol": 102.9, "changing_bonds_ang": ["Si–Si 2.45", "Si–O 2.58", "O–O 1.71", "O–H 1.53", "O–H 1.03"]}]}, "starts_in_the_search": 12375, "series": ["Si–H, with H or SiH₃ on the centre, in which what changes is the number of SiH₃ groups on the centre", "Si–H, with OH or SiH₃ on the centre, in which what changes is the number of SiH₃ groups on the centre", "Si–H, with F or SiH₃ on the centre, in which what changes is the number of SiH₃ groups on the centre", "Si–H, with SiH₃ or GeH₃ on the centre, in which what changes is the number of GeH₃ groups on the centre", "M–H with three M′H₃ groups, in which what changes is the elements M and M′", "Si–H, with SiH₃ or OSiH₃ on the centre, in which what changes is the number of OSiH₃ groups on the centre", "Si(SiH₃)₃–H with each etchant"], "structures_ang": {"the separate cluster": ["Si -0.854 -2.035 -0.219", "Si -0.554 0.232 0.304", "Si -0.176 1.452 -1.663", "Si 1.281 0.477 1.745", "H 0.366 -2.557 -0.890", "H -1.093 -2.835 1.012", "H -2.010 -2.222 -1.136", "H -1.780 0.748 0.977", "H 1.048 0.942 -2.337", "H 0.017 2.896 -1.365", "H -1.322 1.314 -2.602", "H 1.491 1.907 2.096", "H 1.077 -0.292 3.001", "H 2.510 -0.028 1.078"], "the reactants' complex": ["Si 0.617 -0.881 -2.076", "Si 2.072 0.932 -1.755", "Si 2.603 1.194 0.516", "Si 1.043 2.889 -2.541", "H 3.328 0.689 -2.522", "O -0.493 0.101 2.663", "O -1.619 -0.541 3.297", "O -1.739 1.480 0.585", "O -3.050 -0.871 0.968", "O 0.690 -2.117 1.796", "O -1.506 -3.106 0.514", "H -0.671 -0.620 -1.386", "H 1.201 -2.135 -1.533", "H 0.346 -1.076 -3.525", "H 3.106 -0.081 1.094", "H 1.396 1.613 1.271", "H 3.652 2.235 0.685", "H 0.742 2.790 -3.994", "H 1.902 4.081 -2.315", "H -0.237 3.087 -1.809", "H 0.036 -0.680 2.320", "H -2.238 -0.694 2.536", "H -1.145 1.098 1.271", "H -1.179 1.620 -0.193", "H -4.018 -0.835 0.924", "H -2.719 -0.006 0.622", "H -0.037 -2.520 1.255", "H 1.444 -2.023 1.195", "H -2.110 -2.328 0.569", "H -1.415 -3.293 -0.432"], "saddle 1": ["Si 0.091 -0.354 -2.937", "Si 0.176 -1.481 -0.884", "Si -1.873 -2.074 0.085", "Si 0.361 -3.670 -2.003", "H 1.467 -1.708 -0.155", "O -0.693 1.173 -0.024", "O 0.373 0.194 0.170", "O 1.067 0.853 2.681", "O 0.554 3.219 -0.321", "O 1.846 3.356 1.944", "O -1.630 1.337 2.382", "H 0.002 1.132 -2.877", "H 1.300 -0.679 -3.749", "H -1.083 -0.836 -3.720", "H -1.664 -3.179 1.065", "H -2.790 -2.604 -0.964", "H -2.607 -0.998 0.809", "H 0.289 -4.838 -1.062", "H 1.676 -3.857 -2.704", "H -0.663 -3.986 -3.054", "H -1.149 1.230 0.890", "H -0.118 2.192 -0.188", "H 1.597 0.208 3.174", "H 0.930 0.472 1.771", "H 1.080 3.340 0.538", "H -0.038 3.985 -0.401", "H 2.808 3.417 1.837", "H 1.675 2.447 2.302", "H -2.215 0.592 2.590", "H -0.767 1.119 2.804"], "intermediate 1": ["Si -1.576 0.202 2.067", "Si -0.440 1.601 0.554", "Si -1.339 1.846 -1.596", "Si -1.564 3.613 1.403", "H 0.914 2.175 0.829", "O 0.580 -0.069 0.001", "O 1.601 0.247 -0.986", "O 2.851 -2.012 -1.981", "O 1.756 -1.955 1.495", "O 1.321 -3.460 -0.522", "O -0.790 -2.114 -1.054", "H -3.039 0.374 1.847", "H -1.285 -1.257 1.999", "H -1.295 0.639 3.464", "H -0.826 3.084 -2.250", "H -1.086 0.717 -2.535", "H -2.818 2.008 -1.492", "H -3.064 3.592 1.415", "H -1.218 4.849 0.624", "H -1.187 3.955 2.815", "H 1.518 -2.986 0.374", "H 2.229 0.799 -0.484", "H 2.439 -1.162 -1.686", "H 2.693 -2.060 -2.937", "H 1.316 -1.177 1.043", "H 1.219 -2.137 2.282", "H 1.977 -3.007 -1.170", "H 0.413 -3.056 -0.794", "H -0.349 -1.278 -0.727", "H -0.951 -1.972 -2.000"], "saddle 2": ["Si -0.347 -0.500 -3.208", "Si 0.027 -1.349 -1.053", "Si -1.949 -1.941 0.067", "Si 0.671 -3.586 -1.718", "H 1.379 -1.183 -0.318", "O -0.767 1.508 -0.175", "O 0.338 0.285 -0.180", "O 0.966 0.485 2.482", "O 0.859 3.470 -0.101", "O 2.040 3.003 2.285", "O -1.616 1.344 2.270", "H -1.000 0.839 -3.225", "H 0.939 -0.372 -3.950", "H -1.209 -1.435 -3.983", "H -1.634 -2.530 1.399", "H -2.699 -2.970 -0.705", "H -2.870 -0.794 0.303", "H 0.910 -4.480 -0.542", "H 1.951 -3.605 -2.495", "H -0.334 -4.295 -2.570", "H -1.162 1.441 0.766", "H -0.135 2.328 -0.163", "H 1.385 -0.289 2.887", "H 0.849 0.269 1.523", "H 1.329 3.371 0.773", "H 0.413 4.331 -0.063", "H 3.007 2.967 2.235", "H 1.753 2.070 2.437", "H -2.304 0.672 2.396", "H -0.788 0.947 2.627"], "the products' complex": ["Si 0.880 2.021 -0.203", "Si 1.416 0.127 1.096", "Si 2.155 0.851 3.205", "Si 3.122 -1.075 0.008", "H -0.277 -1.382 0.597", "O 0.067 -0.826 1.363", "O -0.945 -2.218 -0.632", "O -3.243 -0.635 -0.531", "O -2.345 0.469 1.791", "O -2.149 0.641 -2.719", "O 0.024 -1.028 -2.929", "H 1.994 3.006 -0.130", "H -0.357 2.671 0.309", "H 0.666 1.671 -1.632", "H 3.359 1.709 3.039", "H 2.508 -0.303 4.074", "H 1.100 1.647 3.889", "H 2.679 -1.520 -1.340", "H 4.311 -0.196 -0.155", "H 3.524 -2.276 0.789", "H -4.176 -0.891 -0.480", "H -0.528 -1.868 -1.457", "H -3.030 -0.185 0.327", "H 0.819 -0.514 -2.719", "H -1.839 -1.806 -0.631", "H -2.171 1.418 1.691", "H -2.767 0.597 -3.464", "H -2.625 0.219 -1.963", "H -0.715 -0.370 -2.930", "H -1.457 0.044 1.734"], "saddle 3": ["Si -0.131 -0.112 -2.711", "Si -0.111 -1.167 -0.616", "Si -2.221 -1.494 0.356", "Si 0.274 -3.428 -1.375", "H 1.183 -1.230 0.235", "O -0.588 1.725 0.371", "O 0.356 0.363 0.393", "O 0.528 -0.122 3.160", "O -1.187 1.951 2.866", "O 2.872 1.429 -0.285", "O 1.139 3.513 -0.308", "H -0.653 1.282 -2.670", "H 1.254 -0.049 -3.261", "H -0.957 -0.883 -3.681", "H -2.082 -2.254 1.630", "H -3.097 -2.295 -0.545", "H -2.932 -0.225 0.674", "H 0.333 -4.403 -0.242", "H 1.576 -3.569 -2.097", "H -0.775 -3.941 -2.309", "H -0.838 1.845 1.360", "H 0.079 2.462 0.112", "H 0.154 -0.997 3.347", "H 0.557 -0.063 2.178", "H -2.117 1.723 3.021", "H -0.663 1.175 3.191", "H 2.058 0.934 -0.033", "H 3.133 1.057 -1.141", "H 1.910 2.902 -0.429", "H 0.946 3.870 -1.190"], "saddle 4": ["Si 0.614 2.849 2.803", "Si -0.284 0.888 1.873", "Si -2.266 1.247 0.668", "Si -0.326 -0.944 3.338", "H 0.849 0.514 0.766", "O 2.149 -0.554 -1.835", "O 1.332 0.042 -0.332", "O 0.491 0.718 -3.547", "O -0.530 -1.780 -0.683", "O -1.766 -0.675 -2.870", "O 1.589 -3.216 -1.813", "H 1.955 2.570 3.376", "H 0.731 3.894 1.754", "H -0.291 3.332 3.878", "H -1.956 1.999 -0.574", "H -3.195 2.050 1.506", "H -2.913 -0.042 0.322", "H -0.769 -2.162 2.617", "H 1.030 -1.163 3.902", "H -1.276 -0.653 4.444", "H 3.018 -0.167 -1.633", "H 0.597 -0.653 -0.460", "H 0.449 1.654 -3.301", "H 1.157 0.316 -2.928", "H -1.047 -1.436 -1.453", "H 0.060 -2.470 -1.059", "H -2.476 -0.059 -2.636", "H -1.004 -0.103 -3.143", "H 2.129 -3.703 -1.172", "H 1.949 -2.293 -1.809"]}, "run_times": ["search by a learned potential (OrbMol-v2) plus a model of solvation, 2 runs (30 atoms): 369 to 726 s each on 32 vCPUs (AMD EPYC).", "convergence of saddles, with the descents to their ends, by B3LYP-D4 in C-PCM water, in PySCF, 9 runs (30 atoms): 333 to 5,621 s each on 8 vCPUs (AMD EPYC, Intel Xeon).", "relaxation of the lowest candidates by B3LYP-D4 in C-PCM water, in PySCF, 4 runs (30 atoms): 125 to 692 s each on 8 vCPUs (AMD EPYC, Intel Xeon).", "vibrations by B3LYP-D4 in C-PCM water, in PySCF, 7 runs (30 atoms): 536 to 1,204 s each on 32 vCPUs (AMD EPYC, Intel Xeon).", "def2-TZVPD single points in PySCF, in four functionals in SMD water, and in ωB97M-V also in C-PCM and a vacuum, 14 runs (3 to 30 atoms): 18 to 1,528 s each on 4 vCPUs (AMD EPYC, Intel Xeon).", "search by a learned potential (OrbMol-v2) plus a model of solvation, 4 runs (14 to 16 atoms): 21 to 387 s each on 16 vCPUs (AMD EPYC).", "relaxation of the lowest candidates by B3LYP-D4 in C-PCM water, in PySCF, 5 runs (3 to 16 atoms): 17 to 161 s each on 4 vCPUs (AMD EPYC).", "vibrations by B3LYP-D4 in C-PCM water, in PySCF, 2 runs (14 to 15 atoms): 98 to 125 s each on 16 vCPUs (AMD EPYC).", "vibrations by B3LYP-D4 in C-PCM water, in PySCF, 3 runs (3 to 16 atoms): 7 to 370 s each on 4 vCPUs (AMD EPYC).", "search by a learned potential (OrbMol-v2) plus a model of solvation, 2 runs (3 to 4 atoms): 10 to 60 s each on 4 vCPUs (AMD EPYC)."]}